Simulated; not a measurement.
{"material": "W₅Si₃ on F-terminated diamond(001)", "family": "contacts to diamond", "design": {"semiconductor": "diamond", "face": "(001)", "contact": "W5Si3", "termination": "F"}, "name": "W₅Si₃ on F-terminated diamond(001)", "semiconductor": "diamond", "semiconductor_face": "(001)", "contact": "W5Si3", "contact_structure": "W₅Si₃ type", "contact_space_group": "I4/mcm", "spin": "none, so any magnetic order is left out", "terminating_element": "F", "segregated_element": null, "method": "Periodic cells of alternating semiconductor and contact, each with two interfaces and its own orientation of the contact, which takes the strain. The learned potential PET-MAD chose each cell's endings and arrangement. Our DFT code then relaxed all but the semiconductor's middle in r²SCAN (PAW, 480 eV). A barrier joins r²SCAN's Fermi level to the bulk's HSE06 band edges through the electrostatic potential in that middle, with spin–orbit coupling in the valence edge. It and the interface energy are means of the cell's two interfaces. The interface energy is against the bulk semiconductor and the strained contact, whose strain energy is the learned potential's, at the chemical potentials given, which are in the middle of any range that is left free, and against the pure element for any added atoms. That with no reservoir has each cell at the potentials that favour it least, of those that the two crystals allow. A relaxation has settled once its forces are under 0.12 eV/Å and the next step promises under 0.03 eV, or once they are under 0.35 eV/Å and two steps have gained under 0.03 eV.", "check_against_measurements": {"summary": "This method failed its comparison with measurements on such contacts. Against published hole barriers of 38 contacts on bare or terminated diamond, it was 0.62 eV off (root mean square), and 0.31 eV too high on average. The difference between two contacts or terminations was 0.66 eV off, which ties with the 0.67 eV of predicting none. Compounds and interface energies are unchecked. That comparison came before terminated faces were made to keep their order, and a rerun of most of those cases was no better. The calculated gap is 5.30 eV, against a measured 5.47 (as quoted by Baumann and Nemanich, Journal of Applied Physics 83, 2072, 1998). So these values are this method's, and aren't known to be a real contact's.", "properties": {}}, "notes": ["with one cell, the barrier is that of the arrangement found, and another search could give a different one", "the interface energy includes the added atoms' binding, against their own gas or crystal, so it can be negative", "every interface is clean and at 0 K; the search lets the outer 3 to 4 Å of each crystal mix, which for a reactive metal can take up most or all of the contact, as that may be only 11 Å thick", "the search is short and can miss the lowest arrangement, and the barriers have no image lowering or band bending", "the k-mesh is shifted to leave out the zone's centre, so states at a band's very edge aren't sampled; a negative barrier means that the Fermi level lies in the band, and its size is rough", "VASP supplied the band edges' small steps from the k-mesh to the true extrema, and the spin–orbit shift", "each face has one terminating atom for each of its outer atoms, and the search favoured arrangements that keep that layer on it under the contact"], "electron_barrier_eV": 1.93, "hole_barrier_eV": 3.37, "hse06_band_gap_eV": 5.3, "interface_energy_J_per_m2": -2.11, "interface_energy_with_no_reservoir_J_per_m2": -2.03, "values_are": "means over the cells", "cells_without_a_result": 0, "barrier_standard_error_eV": 0.23, "barrier_standard_error_is": "from the 0.23 eV by which such a contact's cells usually scatter", "chemical_potentials_against_the_elements_eV": {"C": 0.0, "W": -0.13, "Si": -0.21}, "cells": [{"contact_face": "(100)", "contact_strains_percent": [4.7, 1.9], "area_angstrom2": 50.7, "formula": "C152F16Si18W26", "electron_barrier_eV": 1.93, "hole_barrier_eV": 3.37, "interface_energy_J_per_m2": -2.11, "k_mesh": [6, 4, 1], "largest_force_eV_per_angstrom": 0.317, "relaxation_settled": true, "thickest_mixed_layer_angstrom": 0.0, "contact_atoms": 44, "contact_atoms_over_3.6_angstrom_from_the_semiconductors": 44, "structure_from_the_learned_potential": {"lattice_angstrom": [[5.035, 0.0, 0.0], [0.0, 10.071, 0.0], [0.573, -0.047, 36.877]], "species": ["Si", "Si", "W", "W", "W", "W", "Si", "Si", "W", "W", "Si", "Si", "F", "F", "F", "F", "F", "F", "F", "F", "C", "C", "C", "C", "C", "C", "C", "C", "C", "C", "C", "C", "C", "C", "C", "C", "C", "C", "C", "C", "C", "C", "C", "C", "C", "C", "C", "C", "C", "C", "C", "C", "C", "C", "C", "C", "C", "C", "C", "C", "C", "C", "C", "C", "C", "C", "C", "C", "C", "C", "C", "C", "C", "C", "C", "C", "C", "C", "C", "C", "C", "C", "C", "C", "C", "C", "C", "C", "C", "C", "C", "C", "C", "C", "C", "C", "C", "C", "C", "C", "C", "C", "C", "C", "C", "C", "C", "C", "C", "C", "C", "C", "C", "C", "C", "C", "C", "C", "C", "C", "C", "C", "C", "C", "C", "C", "C", "C", "C", "C", "C", "C", "C", "C", "C", "C", "C", "C", "C", "C", "C", "C", "C", "C", "C", "C", "C", "C", "C", "C", "C", "C", "C", "C", "C", "C", "C", "C", "C", "C", "C", "C", "C", "C", "C", "C", "C", "C", "C", "C", "C", "C", "F", "F", "F", "F", "F", "F", "F", "F", "Si", "Si", "W", "W", "Si", "Si", "W", "W", "W", "W", "Si", "Si", "W", "W", "W", "W", "Si", "Si", "W", "W", "Si", "Si", "W", "W", "W", "W", "Si", "Si", "W", "W", "W", "W"], "cartesian_positions_angstrom": [[0.858, 4.642, -15.412], [3.377, 7.998, -15.407], [3.377, 3.439, -14.516], [0.86, 9.199, -14.511], [4.635, 6.319, -13.816], [2.116, 6.32, -13.818], [4.634, 1.281, -13.558], [2.116, 1.287, -13.554], [0.861, 3.589, -13.22], [3.367, 9.054, -13.216], [3.376, 4.613, -12.316], [0.862, 8.024, -12.314], [1.273, 2.501, -9.204], [3.783, 0.004, -9.209], [3.783, 7.552, -9.214], [3.788, 2.515, -9.198], [1.267, 5.053, -9.203], [3.795, 5.054, -9.193], [1.254, 7.518, -9.193], [1.265, -0.002, -9.21], [1.262, 2.963, -7.931], [3.782, 9.624, -7.932], [1.264, 4.584, -7.93], [1.26, 8.0, -7.925], [3.777, 4.587, -7.92], [1.253, 9.621, -7.929], [3.777, 8.006, -7.938], [3.781, 2.967, -7.927], [2.518, 9.99, -7.135], [0.004, 2.595, -7.133], [2.518, 4.953, -7.124], [2.52, 2.6, -7.132], [-0.002, 9.993, -7.128], [5.033, 7.635, -7.131], [2.522, 7.631, -7.129], [5.04, 4.954, -7.126], [2.511, 1.259, -6.317], [2.513, 6.291, -6.312], [5.035, 1.259, -6.313], [-0.004, 6.296, -6.316], [5.034, 8.815, -6.147], [2.515, 3.776, -6.145], [2.516, 8.812, -6.145], [5.039, 3.771, -6.146], [1.258, 1.257, -5.387], [3.774, 6.295, -5.391], [3.77, 1.261, -5.39], [1.254, 6.296, -5.39], [1.256, 8.813, -5.293], [3.774, 8.812, -5.294], [3.775, 3.775, -5.297], [1.262, 3.772, -5.294], [3.777, 7.544, -4.45], [1.26, 7.545, -4.45], [1.261, 0.008, -4.448], [1.256, 5.042, -4.453], [3.777, 2.511, -4.447], [1.258, 2.507, -4.449], [3.776, 5.044, -4.45], [3.776, 0.008, -4.449], [2.518, 7.553, -3.561], [2.518, 0.0, -3.561], [2.518, 2.518, -3.561], [2.518, 5.036, -3.561], [0.0, 7.553, -3.561], [0.0, 0.0, -3.561], [0.0, 2.518, -3.561], [5.036, 5.036, -3.561], [2.518, 8.812, -2.67], [2.518, 1.259, -2.67], [2.518, 3.777, -2.67], [2.518, 6.294, -2.67], [0.0, 8.812, -2.67], [0.0, 1.259, -2.67], [5.036, 3.777, -2.67], [5.036, 6.294, -2.67], [3.777, 6.294, -1.78], [3.777, 8.812, -1.78], [3.777, 1.259, -1.78], [3.777, 3.777, -1.78], [1.259, 6.294, -1.78], [1.259, 8.812, -1.78], [1.259, 1.259, -1.78], [1.259, 3.777, -1.78], [3.777, 7.553, -0.89], [3.777, 10.071, -0.89], [3.777, 2.518, -0.89], [3.777, 5.036, -0.89], [1.259, 7.553, -0.89], [1.259, 10.071, -0.89], [1.259, 2.518, -0.89], [1.259, 5.036, -0.89], [0.0, 5.036, 0.0], [0.0, 7.553, 0.0], [0.0, 0.0, 0.0], [0.0, 2.518, 0.0], [2.518, 5.036, 0.0], [2.518, 7.553, 0.0], [2.518, 0.0, 0.0], [2.518, 2.518, 0.0], [0.0, 6.294, 0.89], [0.0, 8.812, 0.89], [0.0, 1.259, 0.89], [5.036, 3.777, 0.89], [2.518, 6.294, 0.89], [2.518, 8.812, 0.89], [2.518, 1.259, 0.89], [2.518, 3.777, 0.89], [1.259, 3.777, 1.78], [1.259, 6.294, 1.78], [1.259, 8.812, 1.78], [1.259, 1.259, 1.78], [3.777, 3.777, 1.78], [3.777, 6.294, 1.78], [3.777, 8.812, 1.78], [3.777, 1.259, 1.78], [1.259, 5.036, 2.67], [1.259, 7.553, 2.67], [1.259, 0.0, 2.67], [1.259, 2.518, 2.67], [3.777, 5.036, 2.67], [3.777, 7.553, 2.67], [3.777, 0.0, 2.67], [3.777, 2.518, 2.67], [2.518, 2.518, 3.561], [2.518, 5.036, 3.561], [2.518, 7.553, 3.561], [2.518, 0.0, 3.561], [5.036, 2.518, 3.561], [5.036, 5.036, 3.561], [5.036, 7.553, 3.561], [0.0, 0.0, 3.561], [5.031, 3.775, 4.444], [2.522, 1.256, 4.446], [2.527, 3.777, 4.45], [2.523, 8.814, 4.444], [5.025, 8.811, 4.452], [5.024, 1.262, 4.445], [2.522, 6.295, 4.448], [5.029, 6.293, 4.451], [1.258, 3.785, 5.292], [1.261, 8.809, 5.293], [1.256, 1.26, 5.289], [1.26, 6.29, 5.299], [3.773, 1.254, 5.382], [3.783, 3.772, 5.381], [3.768, 8.808, 5.386], [3.774, 6.293, 5.386], [1.264, 5.035, 6.15], [1.255, 7.552, 6.147], [1.26, 2.521, 6.136], [1.264, 10.073, 6.136], [3.776, 10.068, 6.308], [3.775, 2.513, 6.303], [3.774, 7.551, 6.314], [3.784, 5.029, 6.309], [2.443, 5.034, 7.125], [0.078, 7.556, 7.131], [2.437, 10.074, 7.122], [2.437, 2.522, 7.12], [0.086, 5.037, 7.13], [0.08, 2.519, 7.118], [2.434, 7.555, 7.126], [0.082, 0.002, 7.114], [2.068, 3.776, 7.922], [0.445, 8.82, 7.921], [0.456, 6.296, 7.926], [0.45, 3.773, 7.923], [2.07, 1.264, 7.924], [2.064, 8.816, 7.923], [2.073, 6.292, 7.923], [0.448, 1.259, 7.922], [2.542, 3.768, 9.187], [5.015, 8.825, 9.187], [5.02, 3.776, 9.198], [5.03, 6.27, 9.195], [2.54, 1.261, 9.196], [2.54, 6.304, 9.195], [2.532, 8.822, 9.198], [5.028, 1.274, 9.201], [3.951, 7.967, 12.226], [1.429, 4.591, 12.228], [1.444, 9.005, 13.118], [3.981, 3.549, 13.122], [0.179, 1.236, 13.438], [2.699, 1.246, 13.444], [2.69, 6.277, 13.732], [0.172, 6.284, 13.736], [1.429, 3.396, 14.412], [3.951, 9.159, 14.412], [3.946, 4.598, 15.316], [1.436, 7.958, 15.316], [1.438, 0.518, 15.735], [3.95, 1.962, 15.736], [3.951, 7.112, 16.265], [1.431, 5.442, 16.266], [3.951, 9.662, 16.816], [1.43, 2.885, 16.814], [1.436, 8.546, 17.698], [3.948, 4.004, 17.698], [0.173, 6.277, 18.388], [2.69, 6.276, 18.389], [0.172, 1.239, 18.388], [2.69, 1.241, 18.388], [1.43, 4.007, 19.079], [3.95, 8.544, 19.085], [3.95, 2.883, 19.963], [1.43, 9.665, 19.965], [3.952, 5.443, 20.511], [1.43, 7.108, 20.514], [1.431, 1.967, 21.044], [3.948, 0.511, 21.044]]}, "structure_relaxed_in_r2scan": {"lattice_angstrom": [[5.035, 0.0, 0.0], [0.0, 10.071, 0.0], [0.592, -0.055, 37.023]], "species": ["Si", "Si", "W", "W", "W", "W", "Si", "Si", "W", "W", "Si", "Si", "F", "F", "F", "F", "F", "F", "F", "F", "C", "C", "C", "C", "C", "C", "C", "C", "C", "C", "C", "C", "C", "C", "C", "C", "C", "C", "C", "C", "C", "C", "C", "C", "C", "C", "C", "C", "C", "C", "C", "C", "C", "C", "C", "C", "C", "C", "C", "C", "C", "C", "C", "C", "C", "C", "C", "C", "C", "C", "C", "C", "C", "C", "C", "C", "C", "C", "C", "C", "C", "C", "C", "C", "C", "C", "C", "C", "C", "C", "C", "C", "C", "C", "C", "C", "C", "C", "C", "C", "C", "C", "C", "C", "C", "C", "C", "C", "C", "C", "C", "C", "C", "C", "C", "C", "C", "C", "C", "C", "C", "C", "C", "C", "C", "C", "C", "C", "C", "C", "C", "C", "C", "C", "C", "C", "C", "C", "C", "C", "C", "C", "C", "C", "C", "C", "C", "C", "C", "C", "C", "C", "C", "C", "C", "C", "C", "C", "C", "C", "C", "C", "C", "C", "C", "C", "C", "C", "C", "C", "C", "C", "F", "F", "F", "F", "F", "F", "F", "F", "Si", "Si", "W", "W", "Si", "Si", "W", "W", "W", "W", "Si", "Si", "W", "W", "W", "W", "Si", "Si", "W", "W", "Si", "Si", "W", "W", "W", "W", "Si", "Si", "W", "W", "W", "W"], "cartesian_positions_angstrom": [[0.839, 4.649, -15.534], [3.356, 8.015, -15.534], [3.357, 3.447, -14.627], [0.839, 9.218, -14.626], [4.613, 6.331, -13.951], [2.095, 6.333, -13.951], [4.616, 1.297, -13.619], [2.098, 1.297, -13.619], [0.84, 3.657, -13.348], [3.357, 9.007, -13.349], [3.351, 4.606, -12.437], [0.833, 8.058, -12.436], [1.255, 2.505, -9.211], [3.784, 0.004, -9.214], [3.774, 7.544, -9.216], [3.78, 2.513, -9.206], [1.261, 5.037, -9.218], [3.773, 5.054, -9.197], [1.264, 7.536, -9.202], [1.261, -0.003, -9.213], [1.259, 2.961, -7.942], [3.778, 9.625, -7.945], [1.258, 4.587, -7.945], [1.26, 7.996, -7.936], [3.776, 4.591, -7.933], [1.261, 9.622, -7.94], [3.778, 7.996, -7.945], [3.775, 2.966, -7.938], [2.521, 9.993, -7.137], [0.0, 2.595, -7.134], [2.516, 4.96, -7.133], [2.515, 2.595, -7.135], [-0.001, 9.993, -7.136], [5.035, 7.631, -7.133], [2.521, 7.629, -7.132], [5.035, 4.958, -7.132], [2.52, 1.259, -6.322], [2.517, 6.294, -6.316], [5.04, 1.259, -6.318], [-0.003, 6.295, -6.318], [5.035, 8.814, -6.145], [2.517, 3.775, -6.148], [2.518, 8.814, -6.148], [5.036, 3.775, -6.146], [1.261, 1.258, -5.39], [3.775, 6.293, -5.389], [3.78, 1.26, -5.392], [1.256, 6.296, -5.392], [1.259, 8.813, -5.295], [3.777, 8.814, -5.294], [3.777, 3.775, -5.298], [1.258, 3.777, -5.294], [3.776, 7.544, -4.451], [1.259, 7.544, -4.451], [1.258, 0.008, -4.45], [1.26, 5.047, -4.45], [3.777, 2.51, -4.45], [1.259, 2.509, -4.451], [3.777, 5.042, -4.451], [3.777, 0.011, -4.452], [2.518, 7.553, -3.561], [2.518, 0.0, -3.561], [2.518, 2.518, -3.561], [2.518, 5.036, -3.561], [0.0, 7.553, -3.561], [0.0, 0.0, -3.561], [0.0, 2.518, -3.561], [5.036, 5.036, -3.561], [2.518, 8.812, -2.67], [2.518, 1.259, -2.67], [2.518, 3.777, -2.67], [2.518, 6.294, -2.67], [0.0, 8.812, -2.67], [0.0, 1.259, -2.67], [5.036, 3.777, -2.67], [5.036, 6.294, -2.67], [3.777, 6.294, -1.78], [3.777, 8.812, -1.78], [3.777, 1.259, -1.78], [3.777, 3.777, -1.78], [1.259, 6.294, -1.78], [1.259, 8.812, -1.78], [1.259, 1.259, -1.78], [1.259, 3.777, -1.78], [3.777, 7.553, -0.89], [3.777, 10.071, -0.89], [3.777, 2.518, -0.89], [3.777, 5.036, -0.89], [1.259, 7.553, -0.89], [1.259, 10.071, -0.89], [1.259, 2.518, -0.89], [1.259, 5.036, -0.89], [0.0, 5.036, 0.0], [0.0, 7.553, 0.0], [0.0, 0.0, 0.0], [0.0, 2.518, 0.0], [2.518, 5.036, 0.0], [2.518, 7.553, 0.0], [2.518, 0.0, 0.0], [2.518, 2.518, 0.0], [0.0, 6.294, 0.89], [0.0, 8.812, 0.89], [0.0, 1.259, 0.89], [5.036, 3.777, 0.89], [2.518, 6.294, 0.89], [2.518, 8.812, 0.89], [2.518, 1.259, 0.89], [2.518, 3.777, 0.89], [1.259, 3.777, 1.78], [1.259, 6.294, 1.78], [1.259, 8.812, 1.78], [1.259, 1.259, 1.78], [3.777, 3.777, 1.78], [3.777, 6.294, 1.78], [3.777, 8.812, 1.78], [3.777, 1.259, 1.78], [1.259, 5.036, 2.67], [1.259, 7.553, 2.67], [1.259, 0.0, 2.67], [1.259, 2.518, 2.67], [3.777, 5.036, 2.67], [3.777, 7.553, 2.67], [3.777, 0.0, 2.67], [3.777, 2.518, 2.67], [2.518, 2.518, 3.561], [2.518, 5.036, 3.561], [2.518, 7.553, 3.561], [2.518, 0.0, 3.561], [5.036, 2.518, 3.561], [5.036, 5.036, 3.561], [5.036, 7.553, 3.561], [0.0, 0.0, 3.561], [5.027, 3.777, 4.45], [2.526, 1.258, 4.45], [2.527, 3.777, 4.45], [2.527, 8.812, 4.45], [5.027, 8.812, 4.451], [5.024, 1.259, 4.451], [2.527, 6.295, 4.45], [5.026, 6.294, 4.45], [1.258, 3.775, 5.294], [1.26, 8.811, 5.295], [1.257, 1.258, 5.294], [1.259, 6.296, 5.295], [3.775, 1.257, 5.389], [3.779, 3.774, 5.389], [3.776, 8.81, 5.388], [3.777, 6.295, 5.39], [1.261, 5.034, 6.146], [1.258, 7.554, 6.147], [1.256, 2.516, 6.146], [1.256, 10.07, 6.146], [3.776, 10.07, 6.315], [3.775, 2.516, 6.315], [3.776, 7.554, 6.317], [3.776, 5.035, 6.314], [2.442, 5.035, 7.132], [0.077, 7.557, 7.131], [2.439, 10.068, 7.128], [2.438, 2.519, 7.129], [0.078, 5.029, 7.13], [0.076, 2.513, 7.131], [2.44, 7.548, 7.132], [0.074, 0.001, 7.13], [2.069, 3.776, 7.935], [0.449, 8.815, 7.934], [0.451, 6.293, 7.927], [0.448, 3.771, 7.935], [2.064, 1.258, 7.93], [2.068, 8.809, 7.931], [2.072, 6.29, 7.943], [0.443, 1.257, 7.944], [2.527, 3.776, 9.202], [5.032, 8.817, 9.202], [5.032, 3.766, 9.204], [5.038, 6.29, 9.197], [2.513, 1.254, 9.201], [2.53, 6.295, 9.212], [2.52, 8.81, 9.201], [5.024, 1.26, 9.215], [3.945, 7.995, 12.287], [1.428, 4.559, 12.289], [1.43, 8.954, 13.2], [3.948, 3.602, 13.2], [0.172, 1.242, 13.465], [2.69, 1.242, 13.465], [2.688, 6.277, 13.804], [0.17, 6.278, 13.804], [1.43, 3.39, 14.473], [3.948, 9.164, 14.472], [3.948, 4.595, 15.384], [1.43, 7.96, 15.383], [1.431, 0.52, 15.78], [3.948, 1.962, 15.781], [3.948, 7.101, 16.329], [1.43, 5.454, 16.329], [3.948, 9.663, 16.865], [1.43, 2.891, 16.866], [1.43, 8.577, 17.736], [3.948, 3.978, 17.736], [0.172, 6.277, 18.435], [2.689, 6.277, 18.435], [0.172, 1.242, 18.434], [2.69, 1.242, 18.434], [1.43, 3.978, 19.135], [3.948, 8.577, 19.135], [3.948, 2.891, 20.004], [1.431, 9.663, 20.004], [3.948, 5.455, 20.543], [1.431, 7.099, 20.543], [1.431, 1.962, 21.087], [3.949, 0.521, 21.087]]}}], "notes_on_the_results": {"notes": ["the search could add or remove atoms at the chemical potentials given, as if from a reservoir, and the interface energy includes what that gained; had the two crystals been their only source, with pure elements left over, the same cells would give −2.03 J/m², or less if those elements reacted in turn"]}, "run_times": ["structure search with the learned potential PET-MAD, 2 runs (212 to 239 atoms): 1,610 to 2,181 s each on 16 vCPUs (AMD EPYC).", "r²SCAN relaxation in our DFT code (212 atoms): 780 s on 16 vCPUs (Intel Xeon).", "r²SCAN single point in our DFT code (212 atoms): 1,259 s on 16 vCPUs (Intel Xeon)."]}